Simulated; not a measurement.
{"formula": "Ca2Rh5SnSi2", "space_group": "P4/mbm", "property": "Mössbauer parameters", "of": {"nucleus": "119Sn"}, "method": {"name": "r²SCAN", "program": "dft", "known_error": "In our tests its isomer shifts missed 27 measured ones by 0.12 mm/s on average, and its splittings were typically a quarter off, and too large for tin(II)."}, "notes": ["The parameters are for atoms at rest. Velocities are for the γ ray of 23.87 keV. The splitting has the sign of eQVzz, for the excited level's tabulated quadrupole moment Q of −132 mb (Stone, IAEA, INDC(NDS)-0833, 2021).", "The isomer shift is against CaSnO₃ or SnO₂, from the density at the nucleus by a straight line that is fitted to the measured shifts of 27 sites. How well it ranks similar crystals hasn't been tested.", "Spin–orbit coupling is left out, which can move the gradients at and beside Sn. In our tests it moved some heavy elements' by next to nothing, and Bi's in Bi₂Se₃ by over half."], "values": {"sites": {"Sn": {"isomer_shift_mm_per_s": 1.51, "quadrupole_splitting_mm_per_s": -0.95, "Vzz_1e21_V_per_m2": 11.4, "asymmetry": 0, "Vzz_axis": "along c"}}}, "structure": {"cell": {"a": 9.884, "c": 3.379}, "sites": [["Ca", "4g", 0.1745, 0.6745, 0], ["Rh", "2c", 0, 0.5, 0.5], ["Rh", "8j", 0.0699, 0.2163, 0.5], ["Sn", "2a", 0, 0, 0], ["Si", "4g", 0.3767, 0.8767, 0]], "relaxed_in": "r²SCAN", "starting_structure": "a calculated one from the Alexandria database"}, "ground_state": {"method": "r²SCAN", "program": "dft", "energy_above_hull_meV_per_atom": 0, "magnetic_order": "none"}, "notes_on_the_results": {"notes": ["By Löwdin's projections, Sn's valence shell holds 1.34 s and 2.82 p electrons, of which the p orbital along the axis of Vzz holds 0.82 electrons, and the two across it 1.00 each on average. These counts move charge from anions to cations, so they compare only between sites with like neighbours, and to about 0.03 electron. In our tests an imbalance of under 0.2 electron followed the gradient poorly. In a few test crystals an s electron was worth about +3.6 mm/s of shift, and a p electron −0.4."]}, "run_times": {"this_property": ["r²SCAN single point with electric field gradients, 2 runs (20 atoms): 21 s (288 k-points) and 23 s (600 k-points) on 16 vCPUs.", "r²SCAN single point (20 atoms, 288 k-points): 25 s on 16 vCPUs (Intel Xeon).", "Together these used 18 vCPU-minutes."]}}